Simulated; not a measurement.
{"material": "amorphous Ta₂O₅ on GaN", "family": "amorphous insulators on GaN and silicon carbide", "design": {"channel": "GaN", "host": "Ta", "guest": null, "share": 0.2, "nitrogen": 0}, "what": "one periodic stack of amorphous Ta₂O₅ and GaN(0001), with two interfaces", "formula": "Ga120Ta30H18N120O84", "method": "Quenched from the melt with the learned potential PET-MAD, and partly relaxed in r²SCAN with the channel's inner planes held. The barriers use this stack's line-up, HSE06 edges for the channel, and dielectric-dependent PBE0 edges for the vibrating glass. The channel is two mirrored halves, whose backs are capped with hydrogen and face each other across a gap.", "check_against_measurements": {"summary": "Barriers for holes were compared with 18 photoemission values from three groups, mostly of simple oxides on GaN. A change of insulator within one group's values was 0.63 eV off, against 1.03 eV for predicting no change, but among the metal oxides alone it was hardly better than predicting no change. Barriers for electrons failed the same check (1.6 eV off, no better than no change), and oxynitrides, the interface's own dipole and the other properties are unchecked.", "properties": {"barrier for holes": {"bar": "missed, with an error in a change of 0.63 eV, where 0.5 was allowed and predicting no change gives 1.03", "least_change_taken_as_resolved": "0.65 eV"}}, "failed": {"barrier for electrons": "an error in a change of 1.63 eV, against a bar of 0.50 and 1.60 for predicting no change"}}, "caveats": ["The hybrid's gaps of these glasses can miss those of real films by about 2 eV either way. Silica's is 9.9 eV against a measured 8.9 (Afanas'ev and Stesmans, 2000), and MgO's barriers on GaN are 2.3 eV for holes and 0.1 for electrons, against a measured 1.2 and 2.8 (Supardan and colleagues, 2019)."], "caution": "Some of these results are doubtful; see the notes after them.", "against_photoemission": "In this design's mean, the insulator's conduction edge over the channel's valence edge is 0.82 eV above one group's measured value, and the barrier for holes is 0.46 eV above one group's measured value.", "quench_ps": 13.8, "barriers_ev": {"electrons": 1.653, "holes": 0.873}, "r2scan_gap_at_one_k_point_ev": 2.372, "largest_force_left_ev_angstrom": 0.045, "structure_from_learned_potential": {"lattice_angstrom": [[9.567, 5.524, 0.0], [-9.567, 5.524, 0.0], [0.0, 0.0, 46.677]], "sites_fractional": [["Ga", 0.0041, 0.5054, 0.5986], ["Ga", 0.1697, 0.8386, 0.6003], ["Ga", 0.0017, 0.0057, 0.6013], ["Ga", 0.1699, 0.3414, 0.6], ["Ga", 0.335, 0.671, 0.6003], ["Ga", 0.3379, 0.1741, 0.6005], ["Ga", 0.5064, 0.5059, 0.6008], ["Ga", 0.6678, 0.8364, 0.5997], ["Ga", 0.4995, 0.0044, 0.6007], ["Ga", 0.6709, 0.3378, 0.6013], ["Ga", 0.8356, 0.6699, 0.5995], ["Ga", 0.838, 0.175, 0.6009], ["N", 0.1695, 0.6725, 0.5861], ["N", 0.3336, 0.0061, 0.5866], ["N", 0.1699, 0.1728, 0.5878], ["N", 0.34, 0.5063, 0.5874], ["N", 0.5016, 0.8386, 0.5874], ["N", 0.5047, 0.3385, 0.5871], ["N", 0.67, 0.6709, 0.5862], ["N", 0.8345, 0.0056, 0.5878], ["N", 0.6685, 0.1702, 0.5879], ["N", 0.8354, 0.5029, 0.5865], ["N", 0.0022, 0.8387, 0.5876], ["N", 0.003, 0.3385, 0.5858], ["Ga", 0.1671, 0.6675, 0.5449], ["Ga", 0.3333, 0.0008, 0.5453], ["Ga", 0.1672, 0.1673, 0.5457], ["Ga", 0.3345, 0.5009, 0.5455], ["Ga", 0.5001, 0.8341, 0.5455], ["Ga", 0.5009, 0.3341, 0.5455], ["Ga", 0.6668, 0.6667, 0.545], ["Ga", 0.8336, 0.001, 0.5457], ["Ga", 0.667, 0.1672, 0.5458], ["Ga", 0.8332, 0.5, 0.5451], ["Ga", 0.0005, 0.8341, 0.5456], ["Ga", 0.0002, 0.3337, 0.5448], ["N", 0.0, 0.5, 0.5318], ["N", 0.1667, 0.8333, 0.5318], ["N", 0.0, 0.0, 0.5318], ["N", 0.1667, 0.3333, 0.5318], ["N", 0.3333, 0.6667, 0.5318], ["N", 0.3333, 0.1667, 0.5318], ["N", 0.5, 0.5, 0.5318], ["N", 0.6667, 0.8333, 0.5318], ["N", 0.5, 0.0, 0.5318], ["N", 0.6667, 0.3333, 0.5318], ["N", 0.8333, 0.6667, 0.5318], ["N", 0.8333, 0.1667, 0.5318], ["Ga", 0.0, 0.5, 0.4898], ["Ga", 0.1667, 0.8333, 0.4898], ["Ga", 0.0, 0.0, 0.4898], ["Ga", 0.1667, 0.3333, 0.4898], ["Ga", 0.3333, 0.6667, 0.4898], ["Ga", 0.3333, 0.1667, 0.4898], ["Ga", 0.5, 0.5, 0.4898], ["Ga", 0.6667, 0.8333, 0.4898], ["Ga", 0.5, 0.0, 0.4898], ["Ga", 0.6667, 0.3333, 0.4898], ["Ga", 0.8333, 0.6667, 0.4898], ["Ga", 0.8333, 0.1667, 0.4898], ["N", 0.1667, 0.6667, 0.4761], ["N", 0.3333, 1.0, 0.4761], ["N", 0.1667, 0.1667, 0.4761], ["N", 0.3333, 0.5, 0.4761], ["N", 0.5, 0.8333, 0.4761], ["N", 0.5, 0.3333, 0.4761], ["N", 0.6667, 0.6667, 0.4761], ["N", 0.8333, 1.0, 0.4761], ["N", 0.6667, 0.1667, 0.4761], ["N", 0.8333, 0.5, 0.4761], ["N", 0.0, 0.8333, 0.4761], ["N", 1.0, 0.3333, 0.4761], ["Ga", 0.1667, 0.6667, 0.4342], ["Ga", 0.3333, 1.0, 0.4342], ["Ga", 0.1667, 0.1667, 0.4342], ["Ga", 0.3333, 0.5, 0.4342], ["Ga", 0.5, 0.8333, 0.4342], ["Ga", 0.5, 0.3333, 0.4342], ["Ga", 0.6667, 0.6667, 0.4342], ["Ga", 0.8333, 1.0, 0.4342], ["Ga", 0.6667, 0.1667, 0.4342], ["Ga", 0.8333, 0.5, 0.4342], ["Ga", 0.0, 0.8333, 0.4342], ["Ga", 1.0, 0.3333, 0.4342], ["N", 0.0, 0.5, 0.4205], ["N", 0.1667, 0.8333, 0.4205], ["N", 0.0, 0.0, 0.4205], ["N", 0.1667, 0.3333, 0.4205], ["N", 0.3333, 0.6667, 0.4205], ["N", 0.3333, 0.1667, 0.4205], ["N", 0.5, 0.5, 0.4205], ["N", 0.6667, 0.8333, 0.4205], ["N", 0.5, 0.0, 0.4205], ["N", 0.6667, 0.3333, 0.4205], ["N", 0.8333, 0.6667, 0.4205], ["N", 0.8333, 0.1667, 0.4205], ["Ga", 0.0, 0.5, 0.3785], ["Ga", 0.1667, 0.8333, 0.3785], ["Ga", 0.0, 0.0, 0.3785], ["Ga", 0.1667, 0.3333, 0.3785], ["Ga", 0.3333, 0.6667, 0.3785], ["Ga", 0.3333, 0.1667, 0.3785], ["Ga", 0.5, 0.5, 0.3785], ["Ga", 0.6667, 0.8333, 0.3785], ["Ga", 0.5, 0.0, 0.3785], ["Ga", 0.6667, 0.3333, 0.3785], ["Ga", 0.8333, 0.6667, 0.3785], ["Ga", 0.8333, 0.1667, 0.3785], ["N", 0.1667, 0.6667, 0.3648], ["N", 0.3333, 1.0, 0.3648], ["N", 0.1667, 0.1667, 0.3648], ["N", 0.3333, 0.5, 0.3648], ["N", 0.5, 0.8333, 0.3648], ["N", 0.5, 0.3333, 0.3648], ["N", 0.6667, 0.6667, 0.3648], ["N", 0.8333, 1.0, 0.3648], ["N", 0.6667, 0.1667, 0.3648], ["N", 0.8333, 0.5, 0.3648], ["N", 0.0, 0.8333, 0.3648], ["N", 1.0, 0.3333, 0.3648], ["H", 0.3333, 1.0, 0.343], ["H", 0.1667, 0.1667, 0.343], ["H", 0.3333, 0.5, 0.343], ["H", 0.5, 0.8333, 0.343], ["H", 0.6667, 0.6667, 0.343], ["H", 0.6667, 0.1667, 0.343], ["H", 0.8333, 0.5, 0.343], ["H", 0.0, 0.8333, 0.343], ["H", 1.0, 0.3333, 0.343], ["Ga", 0.0002, 0.495, 0.0007], ["Ga", 0.1603, 0.8274, 0.999], ["Ga", 0.9978, 0.0012, 0.001], ["Ga", 0.1667, 0.3288, 0.0009], ["Ga", 0.3341, 0.6636, 0.0018], ["Ga", 0.333, 0.1665, 0.0018], ["Ga", 0.5012, 0.4965, 0.9994], ["Ga", 0.6658, 0.8299, 0.0016], ["Ga", 0.4929, 0.9926, 0.9975], ["Ga", 0.6653, 0.3281, 0.0015], ["Ga", 0.832, 0.6617, 0.9991], ["Ga", 0.831, 0.1655, 0.002], ["N", 0.166, 0.6643, 0.0139], ["N", 0.3283, 0.9945, 0.0124], ["N", 0.1646, 0.1637, 0.015], ["N", 0.335, 0.4966, 0.0141], ["N", 0.4991, 0.8318, 0.0135], ["N", 0.5019, 0.3324, 0.0148], ["N", 0.6671, 0.6635, 0.0135], ["N", 0.83, 0.9984, 0.0151], ["N", 0.6592, 0.1573, 0.0138], ["N", 0.8344, 0.4966, 0.014], ["N", 0.9958, 0.8316, 0.013], ["N", 0.0002, 0.3301, 0.0143], ["Ga", 0.1665, 0.6666, 0.0556], ["Ga", 0.3329, 0.9989, 0.0549], ["Ga", 0.1662, 0.1664, 0.0562], ["Ga", 0.3341, 0.4994, 0.0557], ["Ga", 0.5003, 0.8341, 0.0555], ["Ga", 0.5005, 0.3338, 0.056], ["Ga", 0.6668, 0.6657, 0.0554], ["Ga", 0.8332, 0.9999, 0.0562], ["Ga", 0.665, 0.1647, 0.0556], ["Ga", 0.8336, 0.4999, 0.0556], ["Ga", 0.9994, 0.833, 0.0551], ["Ga", 0.0004, 0.3332, 0.056], ["N", 0.0, 0.5, 0.0694], ["N", 0.1667, 0.8333, 0.0694], ["N", 0.0, 0.0, 0.0694], ["N", 0.1667, 0.3333, 0.0694], ["N", 0.3333, 0.6667, 0.0694], ["N", 0.3333, 0.1667, 0.0694], ["N", 0.5, 0.5, 0.0694], ["N", 0.6667, 0.8333, 0.0694], ["N", 0.5, 0.0, 0.0694], ["N", 0.6667, 0.3333, 0.0694], ["N", 0.8333, 0.6667, 0.0694], ["N", 0.8333, 0.1667, 0.0694], ["Ga", 0.0, 0.5, 0.1113], ["Ga", 0.1667, 0.8333, 0.1113], ["Ga", 0.0, 0.0, 0.1113], ["Ga", 0.1667, 0.3333, 0.1113], ["Ga", 0.3333, 0.6667, 0.1113], ["Ga", 0.3333, 0.1667, 0.1113], ["Ga", 0.5, 0.5, 0.1113], ["Ga", 0.6667, 0.8333, 0.1113], ["Ga", 0.5, 0.0, 0.1113], ["Ga", 0.6667, 0.3333, 0.1113], ["Ga", 0.8333, 0.6667, 0.1113], ["Ga", 0.8333, 0.1667, 0.1113], ["N", 0.1667, 0.6667, 0.125], ["N", 0.3333, 1.0, 0.125], ["N", 0.1667, 0.1667, 0.125], ["N", 0.3333, 0.5, 0.125], ["N", 0.5, 0.8333, 0.125], ["N", 0.5, 0.3333, 0.125], ["N", 0.6667, 0.6667, 0.125], ["N", 0.8333, 1.0, 0.125], ["N", 0.6667, 0.1667, 0.125], ["N", 0.8333, 0.5, 0.125], ["N", 0.0, 0.8333, 0.125], ["N", 1.0, 0.3333, 0.125], ["Ga", 0.1667, 0.6667, 0.1669], ["Ga", 0.3333, 1.0, 0.1669], ["Ga", 0.1667, 0.1667, 0.1669], ["Ga", 0.3333, 0.5, 0.1669], ["Ga", 0.5, 0.8333, 0.1669], ["Ga", 0.5, 0.3333, 0.1669], ["Ga", 0.6667, 0.6667, 0.1669], ["Ga", 0.8333, 1.0, 0.1669], ["Ga", 0.6667, 0.1667, 0.1669], ["Ga", 0.8333, 0.5, 0.1669], ["Ga", 0.0, 0.8333, 0.1669], ["Ga", 1.0, 0.3333, 0.1669], ["N", 0.0, 0.5, 0.1806], ["N", 0.1667, 0.8333, 0.1806], ["N", 0.0, 0.0, 0.1806], ["N", 0.1667, 0.3333, 0.1806], ["N", 0.3333, 0.6667, 0.1806], ["N", 0.3333, 0.1667, 0.1806], ["N", 0.5, 0.5, 0.1806], ["N", 0.6667, 0.8333, 0.1806], ["N", 0.5, 0.0, 0.1806], ["N", 0.6667, 0.3333, 0.1806], ["N", 0.8333, 0.6667, 0.1806], ["N", 0.8333, 0.1667, 0.1806], ["Ga", 0.0, 0.5, 0.2226], ["Ga", 0.1667, 0.8333, 0.2226], ["Ga", 0.0, 0.0, 0.2226], ["Ga", 0.1667, 0.3333, 0.2226], ["Ga", 0.3333, 0.6667, 0.2226], ["Ga", 0.3333, 0.1667, 0.2226], ["Ga", 0.5, 0.5, 0.2226], ["Ga", 0.6667, 0.8333, 0.2226], ["Ga", 0.5, 0.0, 0.2226], ["Ga", 0.6667, 0.3333, 0.2226], ["Ga", 0.8333, 0.6667, 0.2226], ["Ga", 0.8333, 0.1667, 0.2226], ["N", 0.1667, 0.6667, 0.2363], ["N", 0.3333, 1.0, 0.2363], ["N", 0.1667, 0.1667, 0.2363], ["N", 0.3333, 0.5, 0.2363], ["N", 0.5, 0.8333, 0.2363], ["N", 0.5, 0.3333, 0.2363], ["N", 0.6667, 0.6667, 0.2363], ["N", 0.8333, 1.0, 0.2363], ["N", 0.6667, 0.1667, 0.2363], ["N", 0.8333, 0.5, 0.2363], ["N", 0.0, 0.8333, 0.2363], ["N", 1.0, 0.3333, 0.2363], ["H", 0.3333, 1.0, 0.2581], ["H", 0.1667, 0.1667, 0.2581], ["H", 0.3333, 0.5, 0.2581], ["H", 0.5, 0.8333, 0.2581], ["H", 0.6667, 0.6667, 0.2581], ["H", 0.6667, 0.1667, 0.2581], ["H", 0.8333, 0.5, 0.2581], ["H", 0.0, 0.8333, 0.2581], ["H", 1.0, 0.3333, 0.2581], ["O", 0.0077, 0.6612, 0.6832], ["O", 0.082, 0.1497, 0.7717], ["Ta", 0.9213, 0.6926, 0.8632], ["O", 0.5149, 0.4929, 0.96], ["O", 0.9284, 0.397, 0.828], ["Ta", 0.6412, 0.7587, 0.7857], ["O", 0.8249, 0.6224, 0.9598], ["Ta", 0.1313, 0.5497, 0.834], ["O", 0.5311, 0.504, 0.6406], ["O", 0.4702, 0.574, 0.8578], ["O", 0.6933, 0.636, 0.9072], ["O", 0.023, 0.3838, 0.741], ["O", 0.8594, 0.5205, 0.736], ["O", 0.1868, 0.8445, 0.6399], ["Ta", 0.4806, 0.5308, 0.7268], ["O", 0.0141, 0.4862, 0.9605], ["O", 0.0048, 0.523, 0.6386], ["O", 0.1519, 0.6912, 0.7394], ["O", 0.8827, 0.3849, 0.6867], ["O", 0.4884, 0.3543, 0.9146], ["Ta", 0.7793, 0.5703, 0.7666], ["O", 0.8061, 0.4515, 0.9203], ["Ta", 0.3226, 0.31, 0.9349], ["O", 0.3369, 0.0537, 0.8477], ["O", 0.6789, 0.0349, 0.9222], ["O", 0.824, 0.6528, 0.6391], ["Ta", 0.2428, 0.0749, 0.8804], ["O", 0.8129, 0.7554, 0.7532], ["Ta", 0.1436, 0.7606, 0.7754], ["Ta", 0.6935, 0.3487, 0.8292], ["O", 0.4548, 0.9576, 0.9581], ["Ta", 0.9119, 0.295, 0.8654], ["O", 0.1988, 0.1537, 0.9143], ["O", 0.3094, 0.7071, 0.8473], ["O", 0.6553, 0.8004, 0.6383], ["Ta", 0.0151, 0.3315, 0.6635], ["O", 0.8374, 0.7923, 0.8469], ["O", 0.3088, 0.6764, 0.6389], ["O", 0.6839, 0.9071, 0.862], ["O", 0.184, 0.0191, 0.6826], ["O", 0.5675, 0.1638, 0.811], ["Ta", 0.6564, 0.5033, 0.9318], ["Ta", 0.2752, 0.2755, 0.7741], ["O", 0.5234, 0.6859, 0.7528], ["O", 0.3324, 0.2024, 0.9643], ["O", 0.5416, 0.7796, 0.816], ["Ta", 0.0167, 0.5118, 0.7211], ["O", 0.3856, 0.4405, 0.7963], ["Ta", 0.9948, 0.6369, 0.9362], ["Ta", 0.6819, 0.6909, 0.6642], ["O", 0.8959, 0.2744, 0.9066], ["O", 0.0963, 0.9091, 0.7636], ["Ta", 0.3526, 0.0186, 0.6661], ["O", 0.8474, 0.8301, 0.6808], ["Ta", 0.4881, 0.7502, 0.8572], ["O", 0.0037, 0.0167, 0.6401], ["O", 0.8695, 0.9532, 0.9069], ["O", 0.5747, 0.1715, 0.9117], ["O", 0.1679, 0.6247, 0.7958], ["Ta", 0.3785, 0.1006, 0.8081], ["Ta", 0.0139, 0.0125, 0.68], ["Ta", 0.8688, 0.9577, 0.8671], ["O", 0.3024, 0.9189, 0.7935], ["Ta", 0.3659, 0.3929, 0.8371], ["O", 0.3176, 0.8522, 0.6864], ["O", 0.159, 0.3717, 0.6382], ["O", 0.1478, 0.5253, 0.6868], ["O", 0.3056, 0.3987, 0.7415], ["O", 0.6842, 0.3612, 0.6412], ["O", 0.2655, 0.1979, 0.8143], ["O", 0.1078, 0.7799, 0.961], ["O", 0.3135, 0.9796, 0.904], ["O", 0.6778, 0.6237, 0.7977], ["Ta", 0.1921, 0.6958, 0.6643], ["O", 0.4201, 0.3875, 0.6936], ["O", 0.7861, 0.5119, 0.8559], ["O", 0.949, 0.147, 0.8556], ["O", 0.7224, 0.2375, 0.8588], ["O", 0.8244, 0.166, 0.9617], ["O", 0.5554, 0.6602, 0.694], ["O", 0.2087, 0.429, 0.8336], ["O", 0.868, 0.2191, 0.6393], ["O", 0.0271, 0.194, 0.6838], ["O", 0.9743, 0.0282, 0.9629], ["O", 0.3762, 0.1847, 0.7689], ["O", 0.6698, 0.3063, 0.9628], ["O", 0.8035, 0.9381, 0.7836], ["Ta", 0.8477, 0.5159, 0.6644], ["Ta", 0.5089, 0.3443, 0.6661], ["O", 0.5302, 0.3601, 0.8342], ["O", 0.5991, 0.4842, 0.7436], ["O", 0.0635, 0.4736, 0.8729], ["O", 0.6838, 0.8418, 0.9619], ["O", 0.3324, 0.6505, 0.9621], ["Ta", 0.2006, 0.5166, 0.9393], ["Ta", 0.4721, 0.9706, 0.9182], ["Ta", 0.7443, 0.2497, 0.9318], ["O", 0.6906, 0.5107, 0.6836], ["O", 0.4738, 0.0145, 0.639], ["O", 0.2968, 0.2612, 0.867], ["O", 0.7379, 0.4181, 0.7918], ["O", 0.3668, 0.1951, 0.6405], ["O", 0.2947, 0.4599, 0.9148], ["Ta", 0.8148, 0.9949, 0.9426], ["O", 0.1829, 0.3487, 0.9613], ["O", 0.9661, 0.0048, 0.7212], ["O", 0.4603, 0.8244, 0.8943], ["Ta", 0.9587, 0.9568, 0.7586], ["O", 0.488, 0.1784, 0.6857], ["O", 0.9756, 0.7213, 0.9023], ["O", 0.9564, 0.67, 0.7864], ["O", 0.0626, 0.6949, 0.843], ["O", 0.1452, 0.6263, 0.9178], ["O", 0.0607, 0.9579, 0.869]]}, "structure_after_r2scan": {"lattice_angstrom": [[9.567, 5.524, 0.0], [-9.567, 5.524, 0.0], [0.0, 0.0, 46.677]], "sites_fractional": [["Ga", 0.0034, 0.5039, 0.5988], ["Ga", 0.1692, 0.8372, 0.6005], ["Ga", 0.0012, 0.0042, 0.6016], ["Ga", 0.1693, 0.3398, 0.6004], ["Ga", 0.3345, 0.6694, 0.6005], ["Ga", 0.3369, 0.1722, 0.6008], ["Ga", 0.5055, 0.5038, 0.6011], ["Ga", 0.6672, 0.8348, 0.6], ["Ga", 0.4991, 0.0029, 0.6009], ["Ga", 0.67, 0.336, 0.6016], ["Ga", 0.835, 0.6683, 0.5997], ["Ga", 0.8374, 0.1733, 0.6011], ["N", 0.169, 0.6712, 0.5863], ["N", 0.3333, 0.0047, 0.5868], ["N", 0.1694, 0.1716, 0.588], ["N", 0.3393, 0.5047, 0.5876], ["N", 0.5011, 0.8371, 0.5875], ["N", 0.5041, 0.3368, 0.5873], ["N", 0.6693, 0.6692, 0.5864], ["N", 0.8341, 0.0041, 0.5879], ["N", 0.6682, 0.169, 0.588], ["N", 0.8347, 0.5013, 0.5866], ["N", 0.0017, 0.8372, 0.5877], ["N", 0.0028, 0.3375, 0.586], ["Ga", 0.1671, 0.6675, 0.545], ["Ga", 0.3332, 0.0007, 0.5454], ["Ga", 0.1672, 0.1673, 0.5459], ["Ga", 0.3344, 0.5007, 0.5457], ["Ga", 0.5, 0.834, 0.5456], ["Ga", 0.5008, 0.3339, 0.5456], ["Ga", 0.6667, 0.6666, 0.5451], ["Ga", 0.8335, 0.0008, 0.5458], ["Ga", 0.667, 0.1672, 0.5459], ["Ga", 0.8331, 0.4998, 0.5452], ["Ga", 0.0004, 0.834, 0.5457], ["Ga", 0.0003, 0.3336, 0.5449], ["N", 0.0, 0.5, 0.5318], ["N", 0.1667, 0.8333, 0.5318], ["N", 0.0, 0.0, 0.5318], ["N", 0.1667, 0.3333, 0.5318], ["N", 0.3333, 0.6667, 0.5318], ["N", 0.3333, 0.1667, 0.5318], ["N", 0.5, 0.5, 0.5318], ["N", 0.6667, 0.8333, 0.5318], ["N", 0.5, 0.0, 0.5318], ["N", 0.6667, 0.3333, 0.5318], ["N", 0.8333, 0.6667, 0.5318], ["N", 0.8333, 0.1667, 0.5318], ["Ga", 0.0, 0.5, 0.4898], ["Ga", 0.1667, 0.8333, 0.4898], ["Ga", 0.0, 0.0, 0.4898], ["Ga", 0.1667, 0.3333, 0.4898], ["Ga", 0.3333, 0.6667, 0.4898], ["Ga", 0.3333, 0.1667, 0.4898], ["Ga", 0.5, 0.5, 0.4898], ["Ga", 0.6667, 0.8333, 0.4898], ["Ga", 0.5, 0.0, 0.4898], ["Ga", 0.6667, 0.3333, 0.4898], ["Ga", 0.8333, 0.6667, 0.4898], ["Ga", 0.8333, 0.1667, 0.4898], ["N", 0.1667, 0.6667, 0.4761], ["N", 0.3333, 1.0, 0.4761], ["N", 0.1667, 0.1667, 0.4761], ["N", 0.3333, 0.5, 0.4761], ["N", 0.5, 0.8333, 0.4761], ["N", 0.5, 0.3333, 0.4761], ["N", 0.6667, 0.6667, 0.4761], ["N", 0.8333, 1.0, 0.4761], ["N", 0.6667, 0.1667, 0.4761], ["N", 0.8333, 0.5, 0.4761], ["N", 0.0, 0.8333, 0.4761], ["N", 1.0, 0.3333, 0.4761], ["Ga", 0.1667, 0.6667, 0.4342], ["Ga", 0.3333, 1.0, 0.4342], ["Ga", 0.1667, 0.1667, 0.4342], ["Ga", 0.3333, 0.5, 0.4342], ["Ga", 0.5, 0.8333, 0.4342], ["Ga", 0.5, 0.3333, 0.4342], ["Ga", 0.6667, 0.6667, 0.4342], ["Ga", 0.8333, 1.0, 0.4342], ["Ga", 0.6667, 0.1667, 0.4342], ["Ga", 0.8333, 0.5, 0.4342], ["Ga", 0.0, 0.8333, 0.4342], ["Ga", 1.0, 0.3333, 0.4342], ["N", 0.0, 0.5, 0.4205], ["N", 0.1667, 0.8333, 0.4205], ["N", 0.0, 0.0, 0.4205], ["N", 0.1667, 0.3333, 0.4205], ["N", 0.3333, 0.6667, 0.4205], ["N", 0.3333, 0.1667, 0.4205], ["N", 0.5, 0.5, 0.4205], ["N", 0.6667, 0.8333, 0.4205], ["N", 0.5, 0.0, 0.4205], ["N", 0.6667, 0.3333, 0.4205], ["N", 0.8333, 0.6667, 0.4205], ["N", 0.8333, 0.1667, 0.4205], ["Ga", 0.0, 0.5, 0.3785], ["Ga", 0.1667, 0.8333, 0.3785], ["Ga", 0.0, 0.0, 0.3785], ["Ga", 0.1667, 0.3333, 0.3785], ["Ga", 0.3333, 0.6667, 0.3785], ["Ga", 0.3333, 0.1667, 0.3785], ["Ga", 0.5, 0.5, 0.3785], ["Ga", 0.6667, 0.8333, 0.3785], ["Ga", 0.5, 0.0, 0.3785], ["Ga", 0.6667, 0.3333, 0.3785], ["Ga", 0.8333, 0.6667, 0.3785], ["Ga", 0.8333, 0.1667, 0.3785], ["N", 0.1667, 0.6667, 0.3648], ["N", 0.3333, 1.0, 0.3648], ["N", 0.1667, 0.1667, 0.3648], ["N", 0.3333, 0.5, 0.3648], ["N", 0.5, 0.8333, 0.3648], ["N", 0.5, 0.3333, 0.3648], ["N", 0.6667, 0.6667, 0.3648], ["N", 0.8333, 1.0, 0.3648], ["N", 0.6667, 0.1667, 0.3648], ["N", 0.8333, 0.5, 0.3648], ["N", 0.0, 0.8333, 0.3648], ["N", 1.0, 0.3333, 0.3648], ["H", 0.3333, 1.0, 0.343], ["H", 0.1667, 0.1667, 0.343], ["H", 0.3333, 0.5, 0.343], ["H", 0.5, 0.8333, 0.343], ["H", 0.6667, 0.6667, 0.343], ["H", 0.6667, 0.1667, 0.343], ["H", 0.8333, 0.5, 0.343], ["H", 0.0, 0.8333, 0.343], ["H", 1.0, 0.3333, 0.343], ["Ga", 0.9991, 0.4953, 0.0006], ["Ga", 0.1595, 0.8274, 0.999], ["Ga", 0.9978, 0.0008, 0.0009], ["Ga", 0.166, 0.3289, 0.0009], ["Ga", 0.3328, 0.6626, 0.0013], ["Ga", 0.3326, 0.1665, 0.0016], ["Ga", 0.5004, 0.4962, 0.9996], ["Ga", 0.6655, 0.8301, 0.0013], ["Ga", 0.4934, 0.9926, 0.9977], ["Ga", 0.6654, 0.3279, 0.0016], ["Ga", 0.8311, 0.6616, 0.9992], ["Ga", 0.831, 0.1654, 0.0019], ["N", 0.1655, 0.6642, 0.0137], ["N", 0.3284, 0.9945, 0.0123], ["N", 0.1644, 0.1639, 0.0149], ["N", 0.3344, 0.4964, 0.0141], ["N", 0.4982, 0.8307, 0.0134], ["N", 0.5019, 0.3321, 0.0147], ["N", 0.6665, 0.6637, 0.0134], ["N", 0.8299, 0.9985, 0.015], ["N", 0.6596, 0.1571, 0.0139], ["N", 0.8339, 0.4969, 0.014], ["N", 0.9952, 0.8312, 0.0132], ["N", 0.9997, 0.3305, 0.0142], ["Ga", 0.1664, 0.6666, 0.0555], ["Ga", 0.3328, 0.9989, 0.0548], ["Ga", 0.1662, 0.1665, 0.0561], ["Ga", 0.3339, 0.4995, 0.0556], ["Ga", 0.5, 0.8338, 0.0554], ["Ga", 0.5005, 0.3338, 0.0559], ["Ga", 0.6668, 0.666, 0.0554], ["Ga", 0.8331, 0.9999, 0.0561], ["Ga", 0.665, 0.1647, 0.0556], ["Ga", 0.8336, 0.4999, 0.0556], ["Ga", 0.9992, 0.833, 0.0552], ["Ga", 0.0003, 0.3333, 0.0559], ["N", 0.0, 0.5, 0.0694], ["N", 0.1667, 0.8333, 0.0694], ["N", 0.0, 0.0, 0.0694], ["N", 0.1667, 0.3333, 0.0694], ["N", 0.3333, 0.6667, 0.0694], ["N", 0.3333, 0.1667, 0.0694], ["N", 0.5, 0.5, 0.0694], ["N", 0.6667, 0.8333, 0.0694], ["N", 0.5, 0.0, 0.0694], ["N", 0.6667, 0.3333, 0.0694], ["N", 0.8333, 0.6667, 0.0694], ["N", 0.8333, 0.1667, 0.0694], ["Ga", 0.0, 0.5, 0.1113], ["Ga", 0.1667, 0.8333, 0.1113], ["Ga", 0.0, 0.0, 0.1113], ["Ga", 0.1667, 0.3333, 0.1113], ["Ga", 0.3333, 0.6667, 0.1113], ["Ga", 0.3333, 0.1667, 0.1113], ["Ga", 0.5, 0.5, 0.1113], ["Ga", 0.6667, 0.8333, 0.1113], ["Ga", 0.5, 0.0, 0.1113], ["Ga", 0.6667, 0.3333, 0.1113], ["Ga", 0.8333, 0.6667, 0.1113], ["Ga", 0.8333, 0.1667, 0.1113], ["N", 0.1667, 0.6667, 0.125], ["N", 0.3333, 1.0, 0.125], ["N", 0.1667, 0.1667, 0.125], ["N", 0.3333, 0.5, 0.125], ["N", 0.5, 0.8333, 0.125], ["N", 0.5, 0.3333, 0.125], ["N", 0.6667, 0.6667, 0.125], ["N", 0.8333, 1.0, 0.125], ["N", 0.6667, 0.1667, 0.125], ["N", 0.8333, 0.5, 0.125], ["N", 0.0, 0.8333, 0.125], ["N", 1.0, 0.3333, 0.125], ["Ga", 0.1667, 0.6667, 0.1669], ["Ga", 0.3333, 1.0, 0.1669], ["Ga", 0.1667, 0.1667, 0.1669], ["Ga", 0.3333, 0.5, 0.1669], ["Ga", 0.5, 0.8333, 0.1669], ["Ga", 0.5, 0.3333, 0.1669], ["Ga", 0.6667, 0.6667, 0.1669], ["Ga", 0.8333, 1.0, 0.1669], ["Ga", 0.6667, 0.1667, 0.1669], ["Ga", 0.8333, 0.5, 0.1669], ["Ga", 0.0, 0.8333, 0.1669], ["Ga", 1.0, 0.3333, 0.1669], ["N", 0.0, 0.5, 0.1806], ["N", 0.1667, 0.8333, 0.1806], ["N", 0.0, 0.0, 0.1806], ["N", 0.1667, 0.3333, 0.1806], ["N", 0.3333, 0.6667, 0.1806], ["N", 0.3333, 0.1667, 0.1806], ["N", 0.5, 0.5, 0.1806], ["N", 0.6667, 0.8333, 0.1806], ["N", 0.5, 0.0, 0.1806], ["N", 0.6667, 0.3333, 0.1806], ["N", 0.8333, 0.6667, 0.1806], ["N", 0.8333, 0.1667, 0.1806], ["Ga", 0.0, 0.5, 0.2226], ["Ga", 0.1667, 0.8333, 0.2226], ["Ga", 0.0, 0.0, 0.2226], ["Ga", 0.1667, 0.3333, 0.2226], ["Ga", 0.3333, 0.6667, 0.2226], ["Ga", 0.3333, 0.1667, 0.2226], ["Ga", 0.5, 0.5, 0.2226], ["Ga", 0.6667, 0.8333, 0.2226], ["Ga", 0.5, 0.0, 0.2226], ["Ga", 0.6667, 0.3333, 0.2226], ["Ga", 0.8333, 0.6667, 0.2226], ["Ga", 0.8333, 0.1667, 0.2226], ["N", 0.1667, 0.6667, 0.2363], ["N", 0.3333, 1.0, 0.2363], ["N", 0.1667, 0.1667, 0.2363], ["N", 0.3333, 0.5, 0.2363], ["N", 0.5, 0.8333, 0.2363], ["N", 0.5, 0.3333, 0.2363], ["N", 0.6667, 0.6667, 0.2363], ["N", 0.8333, 1.0, 0.2363], ["N", 0.6667, 0.1667, 0.2363], ["N", 0.8333, 0.5, 0.2363], ["N", 0.0, 0.8333, 0.2363], ["N", 1.0, 0.3333, 0.2363], ["H", 0.3333, 1.0, 0.2581], ["H", 0.1667, 0.1667, 0.2581], ["H", 0.3333, 0.5, 0.2581], ["H", 0.5, 0.8333, 0.2581], ["H", 0.6667, 0.6667, 0.2581], ["H", 0.6667, 0.1667, 0.2581], ["H", 0.8333, 0.5, 0.2581], ["H", 0.0, 0.8333, 0.2581], ["H", 1.0, 0.3333, 0.2581], ["O", 0.0064, 0.6579, 0.6834], ["O", 0.0912, 0.1496, 0.7721], ["Ta", 0.9376, 0.7102, 0.862], ["O", 0.5121, 0.4932, 0.9602], ["O", 0.9414, 0.403, 0.8288], ["Ta", 0.6525, 0.7575, 0.786], ["O", 0.8212, 0.6238, 0.96], ["Ta", 0.1418, 0.5573, 0.834], ["O", 0.5293, 0.5005, 0.6408], ["O", 0.4742, 0.5738, 0.8594], ["O", 0.6861, 0.6439, 0.9083], ["O", 0.0238, 0.3813, 0.7419], ["O", 0.8582, 0.5149, 0.7362], ["O", 0.185, 0.841, 0.6402], ["Ta", 0.4848, 0.5304, 0.7274], ["O", 0.0069, 0.4845, 0.9603], ["O", 0.0044, 0.5206, 0.6387], ["O", 0.1537, 0.6892, 0.7391], ["O", 0.8823, 0.3814, 0.6869], ["O", 0.4864, 0.3562, 0.9145], ["Ta", 0.783, 0.5675, 0.7676], ["O", 0.8022, 0.4557, 0.9202], ["Ta", 0.3206, 0.3098, 0.9348], ["O", 0.3367, 0.0501, 0.8482], ["O", 0.6862, 0.0422, 0.9214], ["O", 0.8222, 0.6483, 0.6392], ["Ta", 0.2459, 0.0737, 0.8811], ["O", 0.8161, 0.7541, 0.755], ["Ta", 0.149, 0.7606, 0.7751], ["Ta", 0.6993, 0.3558, 0.8311], ["O", 0.46, 0.9574, 0.9583], ["Ta", 0.9258, 0.3065, 0.8664], ["O", 0.1971, 0.1512, 0.9146], ["O", 0.322, 0.7139, 0.8469], ["O", 0.6551, 0.7982, 0.6386], ["Ta", 0.0139, 0.3268, 0.6639], ["O", 0.845, 0.8025, 0.8453], ["O", 0.3077, 0.6723, 0.6391], ["O", 0.69, 0.9162, 0.862], ["O", 0.1826, 0.0139, 0.683], ["O", 0.5736, 0.1659, 0.8139], ["Ta", 0.6534, 0.5085, 0.9316], ["Ta", 0.2855, 0.275, 0.7749], ["O", 0.5308, 0.685, 0.7535], ["O", 0.333, 0.2028, 0.9642], ["O", 0.5544, 0.776, 0.8169], ["Ta", 0.0165, 0.508, 0.7219], ["O", 0.3945, 0.4399, 0.7973], ["Ta", 0.9915, 0.6384, 0.9362], ["Ta", 0.6805, 0.6867, 0.6642], ["O", 0.9097, 0.2894, 0.9081], ["O", 0.0998, 0.9074, 0.7643], ["Ta", 0.3515, 0.0144, 0.6664], ["O", 0.8471, 0.8243, 0.6809], ["Ta", 0.497, 0.7518, 0.8578], ["O", 0.0037, 0.0136, 0.6403], ["O", 0.8717, 0.9547, 0.9065], ["O", 0.5781, 0.1746, 0.9121], ["O", 0.1766, 0.6266, 0.7956], ["Ta", 0.3852, 0.0985, 0.8089], ["Ta", 0.0123, 0.007, 0.6803], ["Ta", 0.8736, 0.9641, 0.8668], ["O", 0.3088, 0.9178, 0.7938], ["Ta", 0.3707, 0.3947, 0.8381], ["O", 0.3162, 0.8475, 0.6863], ["O", 0.1581, 0.367, 0.6387], ["O", 0.1456, 0.5213, 0.687], ["O", 0.3114, 0.3979, 0.7425], ["O", 0.6827, 0.3568, 0.6415], ["O", 0.2742, 0.1979, 0.8149], ["O", 0.1045, 0.781, 0.9612], ["O", 0.3197, 0.9823, 0.9046], ["O", 0.6824, 0.6181, 0.7985], ["Ta", 0.1903, 0.6911, 0.6643], ["O", 0.4221, 0.3848, 0.6941], ["O", 0.8019, 0.529, 0.8544], ["O", 0.959, 0.1556, 0.8567], ["O", 0.7362, 0.2553, 0.8616], ["O", 0.8277, 0.1668, 0.9617], ["O", 0.5569, 0.658, 0.6943], ["O", 0.2173, 0.4344, 0.8338], ["O", 0.8673, 0.2163, 0.6395], ["O", 0.0232, 0.1884, 0.6842], ["O", 0.9741, 0.0247, 0.9629], ["O", 0.3877, 0.1851, 0.7698], ["O", 0.6731, 0.3055, 0.9632], ["O", 0.8131, 0.9404, 0.785], ["Ta", 0.8473, 0.5122, 0.6648], ["Ta", 0.5079, 0.34, 0.6664], ["O", 0.5392, 0.3684, 0.8369], ["O", 0.6037, 0.483, 0.7438], ["O", 0.0779, 0.4843, 0.8735], ["O", 0.6833, 0.8445, 0.9616], ["O", 0.3244, 0.6442, 0.9619], ["Ta", 0.1929, 0.5121, 0.9387], ["Ta", 0.4788, 0.9723, 0.9185], ["Ta", 0.7491, 0.2551, 0.9317], ["O", 0.6898, 0.5071, 0.6835], ["O", 0.4727, 0.0104, 0.6392], ["O", 0.2971, 0.2587, 0.8672], ["O", 0.7422, 0.4157, 0.7928], ["O", 0.3642, 0.1903, 0.6408], ["O", 0.2895, 0.4562, 0.9147], ["Ta", 0.8173, 0.996, 0.9424], ["O", 0.1792, 0.3467, 0.9613], ["O", 0.9664, 0.9999, 0.7216], ["O", 0.4669, 0.8251, 0.895], ["Ta", 0.9646, 0.959, 0.7595], ["O", 0.4862, 0.1741, 0.6859], ["O", 0.9715, 0.7207, 0.9021], ["O", 0.9622, 0.6665, 0.7865], ["O", 0.0784, 0.7063, 0.8426], ["O", 0.143, 0.6293, 0.9184], ["O", 0.0633, 0.9526, 0.8698]]}, "definitions": "The barrier for holes is the channel's valence edge less the insulator's, and that for electrons is the insulator's conduction edge less the channel's. By our own rule, the glass's valence edge passes over one filled level for every 20 anions, which in oxides usually puts it 0.2 to 0.7 eV under the highest, and with nitrogen can put it further. Its conduction edge passes over up to as many empty levels that are spread over fewer than ten atoms.", "notes_on_the_results": {"known_limit": "Against 12 measured cases on GaN and SiC, ten of this method's conduction edges were within about 0.8 eV, as often high as low. MgO's was about 3 eV too low, and that of an oxide of Al and Ti 1.5 eV too high. So a change in the barrier for electrons between insulators was no better than predicting none. "}, "run_times": ["r²SCAN and HSE06 on the channel's crystal (4 atoms): 11 s on 16 vCPUs (Intel Xeon).", "melt, quench and vibrations of the glass with PET-MAD, 6 runs (98 atoms): 900 to 1,981 s each on 4 vCPUs (AMD EPYC, Intel Xeon).", "r²SCAN relaxation of the glass in the DFT code, 6 runs (98 atoms): 135 to 507 s each on 16 vCPUs (AMD EPYC, Intel Xeon).", "levels of the glass in the DFT code, once with HSE06 and twice with dielectric-dependent PBE0, 6 runs (98 atoms): 205 to 414 s each on 16 vCPUs (AMD EPYC).", "melt and quench of the insulator on the channel with PET-MAD, 10 runs (282 atoms): 647 to 1,406 s each on 16 vCPUs (AMD EPYC, Intel Xeon).", "r²SCAN relaxation of the stack in the DFT code, 10 runs (372 atoms): 353 to 814 s each on 16 vCPUs (AMD EPYC, Intel Xeon)."]}